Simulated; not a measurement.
{"property": "capture of carriers at a defect's level", "host": "β-Si₃N₄", "formula": "Si3N4", "space_group": "P6_3/m", "defect": "Ti on a site of Si next to a vacancy of N", "symbol": "Ti_Si–v_N", "level": "(0/-1)", "lies_on": "site 1 of N's 2 kinds (3 Si at a mean 1.73 Å in the crystal)", "series": ["Capture at the levels of Ti_Si–v_N in β-Si₃N₄", "Capture at the (0/-1) level of Ti_Si in β-Si₃N₄, alone and with a neighbouring defect", "Capture at the (0/-1) level of v_N in β-Si₃N₄, alone and with a neighbouring defect"], "method": "Every value is calculated by DFT, and not measured, in our plane-wave PAW DFT code. Each is under its method's name: the screened hybrid HSE06; DD-r²SCAN, which is r²SCAN with a share of 1/ε∞ = 0.248 of unscreened exact exchange; the middle-range hybrid HISS; or plain r²SCAN, whose gap is too narrow. The cell has 168 sites, on r²SCAN's lattice, with one mean-value k-point and smooth cutoffs centred on 480 eV (HSE06 and HISS) and 510 eV (DD-r²SCAN and r²SCAN). Each charge's start came from a search of many sites, shapes and spins in r²SCAN and HSE06, on an earlier build. HSE06 relaxed those starts. To find two states that a downhill path joins, one charge's structure is then given the other charge and relaxed. Each method relaxed both states at those spins, and followed each along the line through the minima, with closed shells kept unpolarised. Lower electronic states were searched for at both minima's structures, and not at the other points. The points take a looser SCF tolerance than the default, which moved a test's energy by under 0.2 meV. Where the carrier leaves its orbital on the defect, the difference of the two curves is extended as a straight line. Levels have Kumagai and Oba's correction (Phys. Rev. B 89, 195205), and count from that method's own band edges. The ions beyond the cell are added, as a second vibration that a point charge displaces, to the relaxation energies, Huang–Rhys factors, light, barriers and cross-sections. Cross-sections follow Alkauskas, Yan and Van de Walle (Phys. Rev. B 90, 075202), on each method's anharmonic curves. All take HSE06's electron–phonon coupling with the bands within 26 meV of the edge, uncorrected for the cell's charge, and a point charge's Sommerfeld factor at HSE06's harmonic mean mass. That analysis is by our own code. There is no spin–orbit coupling, dispersion term, vibrational entropy or narrowing of the gap by vibrations.", "lab_check": {"result": "This kind missed most of the marks that were set before it was compared with measurements. Only its levels passed. The figures are HSE06's, mostly for Si, Ge and GaN, and no gate oxide or silicon nitride was checked.", "levels": "Passed in HSE06 and DD-r²SCAN, and missed in the other two. 55 of 57 were found, and missed by 0.13 eV on average (10% of the gap), and by up to 0.67. DD-r²SCAN's missed by 0.13, HISS's by 0.18 and r²SCAN's by 0.28. Differences within a host missed by 0.14 eV, which is 90% of their mean size, though those over 0.2 eV had the right sign in 93% of pairs. The only three in oxides (Ga₂O₃ and ZnO) were all about 0.4 eV too shallow (34 to 71% of their depth). HSE06's gaps of GaN and AlN are 8% too narrow, and the other hybrids' 5 to 16% too wide. Oxides' gaps may be further off.", "relaxation_energies": "Missed. 20 were too large by 0.17 eV on average (53% of the measured mean), as an offset and not a factor, and the other hybrids' were larger still. In GaN about 0.07 eV of that comes from how the measured ones are defined. Changes within a host were good to 28%, and those over 0.1 eV had the right sign in 96% of pairs. Ten phonon energies were 37% too low, largely as they leave out the ions beyond the cell.", "light": "Missed. All 16 energies were too low, by 0.45 eV on average (17%; DD-r²SCAN's missed by 12% and HISS's by 11%) and by up to 1.3 in ZnO, though changes over 0.2 eV within a host all had the right sign. Ten widths in GaN were within 11% on average, but their order was unreliable.", "cross_sections": "Missed badly. 30 of 44 got a value. The 16 that release under three times their relaxation energy were off by a median factor of 10, and by up to 10⁵. The other 14 were off by a median factor of about 6,000, and by up to 10¹⁰ or more, nearly all too low, as were all 7 at attractive centres.", "barriers": "Missed. The cross-sections' own had a value for only 11, which missed by 0.02 eV on average, or as much as their size. Of the 16 classical barriers on the curves, 8 were under 0.1 eV, and the rest were 0.12 to 2.3 eV. So a high barrier or a small cross-section here doesn't show that the real capture is slow."}, "known_error": "A random sample, of 69 levels of 25 defects, was repeated in HSE06 in a cell about twice as large, at one k-point. In gaps over 2 eV the levels moved by 0.3% of the gap on average, the relaxation energies by 1.5% of their mean and the barriers by 5% of theirs. In narrower gaps those were 1.3%, 7% and 27%, the last mostly in a few cases. Cross-sections typically moved under twofold, but at worst by over 10⁵ (in Ge). By the later, fuller set of those repeats, about one in nine distances between the minima, and one in seven Huang–Rhys factors, moved by 10% or more. Searching 26 crossings in all coordinates changed their barriers by about 20% of their mean, and lowered 5 by over 0.1 eV. In a small cell, VASP's HSE06 repeated 172 sums of the two relaxation energies to 0.3% of their mean in the wider gaps, and to 0.5% in the narrower. In one more it ended in another electronic state, and was 55% higher. A barrier that rests on an extended curve is rough. Searching 61 defects again, with three times the random moves, found a lower state at 7 of their 183 stable charges (4%).", "definitions": "Q is the mass-weighted distance along the straight line from the higher charge's minimum (x = 0) to the lower's (x = 1). A charge's relaxation energy is its energy at the other's structure above its own minimum. Its phonon energy is from the cell's curvature along Q about that minimum, and its Huang–Rhys factor counts the phonons in its relaxation. A barrier on the curves is the least classical energy at which the two states meet, with the carrier at its band's edge. Tunnelling or a crossing off the line can make a real activation energy far lower, and a repulsive centre's field adds to it. Marcus's is (released − λ)²/4λ, for the mean relaxation energy λ, where the two are within twofold. A capture is inverted if it releases more than the final charge's relaxation energy. Light's energies are vertical ones, between the level and that band's edge. They're given where they lie in the gap and both charges keep the carrier on the defect, and don't show that it glows. A width is at half height, for a Gaussian. It takes one vibration along the line for all those in the cell, and so is narrower than they would give wherever soft and stiff ones both take part. A cross-section is for direct capture by many phonons alone, into one final structure, and is the coefficient over √(3kT/m), with the density-of-states mass. It leaves out capture through excited or hydrogen-like states, other vibrations, Auger capture and light, so a real one can be far larger. The carrier is taken to be in its band, though many oxides trap holes by themselves. A host's atom between the sites, with an empty site beside it, has sometimes just swung aside by about 1 Å, with its bonds whole. A small v is a vacancy.", "notes_with_values_in_HSE06_unless_they_name_another_method": ["Some of these results are doubtful; see the notes after them."], "band_gap_eV": {"HSE06": 5.77, "DD-r²SCAN": 6.95, "HISS": 6.62, "r²SCAN": 4.99}, "level_above_valence_band_eV": {"HSE06": 2.82, "DD-r²SCAN": 3.43, "HISS": 3.37, "r²SCAN": 2.27}, "distance_between_the_minima_u½Å": {"HSE06": 1.67, "DD-r²SCAN": 1.75, "HISS": 2.02, "r²SCAN": 1.47}, "longest_move_of_an_atom_Å": {"HSE06": 0.16, "DD-r²SCAN": 0.17, "HISS": 0.19, "r²SCAN": 0.14}, "part_of_each_relaxation_energy_from_ions_beyond_the_cell_eV": 0.21, "states": [{"charge": 0, "net_spin_μB": 1, "structure_in_HSE06": "One Ti lies 0.35 Å from a 4-fold site of Si, with 4 N at 1.91 to 2.74 Å. A 3-fold site of N is empty, 1.42 Å from the Ti.", "relaxation_energy_eV": {"HSE06": 0.84, "DD-r²SCAN": 0.9, "HISS": 0.99, "r²SCAN": 0.76}, "phonon_energy_meV": {"HSE06": 42, "DD-r²SCAN": 42, "HISS": 38, "r²SCAN": 46}, "Huang_Rhys_factor": {"HSE06": 17.0, "DD-r²SCAN": 18.0, "HISS": 22.0, "r²SCAN": 14.0}}, {"charge": -1, "net_spin_μB": 0, "structure_in_HSE06": "One Ti lies 0.48 Å from a 4-fold site of Si, with 3 N at 1.96 to 2.08 Å and 1 Si at 2.51 Å. A 3-fold site of N is empty, 1.29 Å from the Ti.", "relaxation_energy_eV": {"HSE06": 0.9, "DD-r²SCAN": 0.97, "HISS": 1.12, "r²SCAN": 0.8}, "phonon_energy_meV": {"HSE06": 47, "DD-r²SCAN": 48, "HISS": 46, "r²SCAN": 50}, "Huang_Rhys_factor": {"HSE06": 16.0, "DD-r²SCAN": 18.0, "HISS": 21.0, "r²SCAN": 14.0}}], "electron_capture": {"reaction": "Ti_Si–v_N(0) + e⁻ → Ti_Si–v_N(-1)", "centre": "neutral", "energy_released_eV": {"HSE06": 2.94, "DD-r²SCAN": 3.52, "HISS": 3.26, "r²SCAN": 2.71}, "Marcus's_barrier_eV": {"HSE06": 1.24, "DD-r²SCAN": 1.79, "HISS": 1.16, "r²SCAN": 1.2}, "emitted_light_eV": {"HSE06": 2.04, "DD-r²SCAN": 2.55, "HISS": 2.14, "r²SCAN": 1.92}, "its_width_at_0_K_eV": {"HSE06": 0.57, "DD-r²SCAN": 0.59, "HISS": 0.6, "r²SCAN": 0.55}, "absorbed_light_that_frees_the_carrier_eV": {"HSE06": 3.78, "DD-r²SCAN": 4.42, "HISS": 4.25, "r²SCAN": 3.48}, "doubts_on_the_cross_section": "In HSE06 the capture releases over three times its relaxation energy, where one vibration gives far too little, and other routes usually take over.", "direct_multiphonon_cross_section_at_300_K_cm²": {"HSE06": 6.2e-24, "DD-r²SCAN": "under 1e-24", "HISS": 8.1e-24, "r²SCAN": 1.4e-23}, "in_HSE06": {"coupling_eV_per_u½Å": 0.0078, "coupling_taken_at": "Ti_Si–v_N(-1)", "Sommerfeld_factor_at_300_K": 1.0, "coefficient_at_300_K_cm³_per_s": 8.6e-17, "cross_section_cm²": {"150 K": 1.6e-24, "450 K": 3.7e-23}, "its_activation_energy_near_300_K_eV": 0.09}}, "hole_capture": {"reaction": "Ti_Si–v_N(-1) + h⁺ → Ti_Si–v_N(0)", "centre": "attractive", "energy_released_eV": {"HSE06": 2.82, "DD-r²SCAN": 3.43, "HISS": 3.37, "r²SCAN": 2.27}, "Marcus's_barrier_eV": {"HSE06": 1.1, "DD-r²SCAN": 1.66, "HISS": 1.28, "r²SCAN": 0.71}, "emitted_light_eV": {"HSE06": 1.99, "DD-r²SCAN": 2.53, "HISS": 2.38, "r²SCAN": 1.51}, "its_width_at_0_K_eV": {"HSE06": 0.55, "DD-r²SCAN": 0.56, "HISS": 0.56, "r²SCAN": 0.54}, "absorbed_light_that_frees_the_carrier_eV": {"HSE06": 3.72, "DD-r²SCAN": 4.4, "HISS": 4.48, "r²SCAN": 3.07}, "doubts_on_the_cross_section": "In HSE06 the capture releases over three times its relaxation energy, where one vibration gives far too little, and other routes usually take over. With the coupling at Ti_Si–v_N(-1) instead, HSE06 gives 3.8e-23 cm². An attractive centre often captures much faster through its hydrogen-like states.", "direct_multiphonon_cross_section_at_300_K_cm²": {"HSE06": 6.4e-22, "DD-r²SCAN": "under 1e-24", "HISS": 3.4e-24, "r²SCAN": 3.2e-19}, "in_HSE06": {"coupling_eV_per_u½Å": 0.02, "coupling_taken_at": "Ti_Si–v_N(0)", "Sommerfeld_factor_at_300_K": 21.0, "coefficient_at_300_K_cm³_per_s": 7.4e-15, "cross_section_cm²": {"150 K": 4.3e-22, "450 K": 1.9e-21}, "its_activation_energy_near_300_K_eV": 0.05}}, "agreement_between_methods": {"the_level_lies": {"in the gap's lower half": "HSE06, DD-r²SCAN and r²SCAN", "in the gap's upper half": "HISS"}, "the_lower_barrier_on_the_curves_is": {"the electron's": "HSE06, DD-r²SCAN and HISS", "the hole's": "r²SCAN"}, "the_electron's_capture_is": {"inverted": "HSE06, DD-r²SCAN, HISS and r²SCAN"}, "the_hole's_capture_is": {"inverted": "HSE06, DD-r²SCAN, HISS and r²SCAN"}, "range_of_λ_among_the_hybrids_as_percent_of_its_mean": 19}, "atoms_in_HSE06": {"orbital_that_takes_the_carrier": "By Löwdin's projections at x = 0.5 and one k-point, which can make like atoms differ, it has 47% on Ti1 (mostly d), 13% on Si1 (mostly p), 13% on Si2 (mostly p), 5% on N4 (mostly p) and 5% on N3 (mostly p), and 1% on the half of the atoms that is furthest from the defect.", "bonds_and_near_distances_that_change_most_Å_from_0_to_-1": ["Si1–Ti1 2.773 → 2.579", "Si2–Ti1 2.661 → 2.509", "N4–Ti1 2.741 → 2.853", "N3–Ti1 2.002 → 2.077", "Si1–N5 1.747 → 1.810", "Si2–Si1 2.901 → 2.948", "N1–Ti1 1.913 → 1.957", "N2–Ti1 1.913 → 1.957", "Si3–N4 1.760 → 1.721"], "shortest_distances_between_a_vacancy's_neighbours_Å": ["Si–Ti 2.66 → 2.51 (3.00 in the perfect crystal)", "Si–Ti 2.77 → 2.58 (3.00 in the perfect crystal)", "Si–Si 2.90 → 2.95 (3.00 in the perfect crystal)"], "columns": "atom | place at x = 0, in Å from the defect's middle | move to x = 1, in Å | moments at x = 0 and 1, in μB | Bader charges likewise", "nearest_atoms": ["Ti1 | -0.17 -0.69 0.00 | 0.02 0.14 0.00 | 0.61 0.00 | 1.87 1.80", "Si1 | 1.71 1.35 0.00 | -0.01 -0.10 0.00 | 0.09 0.00 | 2.31 2.04", "Si2 | -1.16 1.77 0.00 | -0.05 -0.06 0.00 | 0.08 0.00 | 2.29 2.06", "N1 | -0.92 -1.50 1.56 | 0.00 0.04 -0.01 | 0.00 0.00 | -2.16 -2.20", "N2 | -0.92 -1.50 -1.56 | 0.00 0.04 0.01 | 0.00 0.00 | -2.16 -2.20", "N3 | 1.57 -1.69 0.00 | 0.02 0.00 0.00 | 0.05 0.00 | -2.21 -2.25", "N4 | -2.54 0.67 0.00 | -0.15 0.06 0.00 | 0.04 0.00 | -2.36 -2.38", "N5 | 1.56 3.09 0.00 | 0.01 -0.04 0.00 | 0.00 0.00 | -2.38 -2.38", "Si3 | -3.41 0.20 1.46 | -0.04 0.01 0.00 | 0.01 0.00 | 3.18 3.19"]}, "curves_in_HSE06": {"columns": "x | Q in u½Å | the cell's energy in eV above its own minimum, of Ti_Si–v_N(0) | of Ti_Si–v_N(-1). Brackets mark a point that the curve leaves out, as one charge's electrons are changing their state there or before it, and a dash one that wasn't obtained.", "points": ["-2.23 | -3.74 | 2.592 | 5.712", "-1.61 | -2.70 | 1.389 | 3.998", "-1.03 | -1.72 | 0.586 | 2.576", "-0.48 | -0.80 | 0.132 | 1.448", "0.00 | 0.00 | 0.000 | 0.692", "0.25 | 0.42 | 0.038 | 0.398", "0.50 | 0.84 | 0.153 | 0.181", "0.75 | 1.25 | 0.350 | 0.046", "1.00 | 1.67 | 0.632 | 0.000", "1.44 | 2.40 | 1.342 | 0.149", "1.87 | 3.13 | 2.329 | 0.611", "2.31 | 3.86 | 3.601 | 1.409", "2.76 | 4.61 | (5.175) | 2.607"]}, "host_crystal": {"primitive_cell_Å": ["0.0000 0.0000 -2.9061", "3.8027 -6.5865 0.0000", "-7.6055 0.0000 0.0000"], "supercell_matrix": [[0, 2, 1], [0, 1, -1], [-4, -1, 0]], "nearest_image_Å": 13.2, "means_over_directions_in_r²SCAN": {"optical_permittivity": 4.02, "static_permittivity": 7.75, "mean_longitudinal_optical_phonon_meV": 130}, "masses_of_one_band_and_valley_in_HSE06": {"electron": {"density_of_states": 0.71, "harmonic_mean": 0.47}, "hole": {"density_of_states": 1.0, "harmonic_mean": 0.96}}}, "notes_on_the_results": {"notes_with_values_in_HSE06_unless_they_name_another_method": ["At the other charge's structure Ti_Si–v_N(-1) has a lower electronic state than the one whose values are given: by 0.07 eV in HISS (net spin 0 μB)."]}, "run_times": ["HSE06 relaxation and search for lower electronic states in our DFT code, 3 runs (167 atoms): 22 to 40 s each on one H100.", "HSE06 in our DFT code: both charges' relaxations, the points of both curves, and the searches for lower electronic states (167 atoms): 172 s on one H100.", "HSE06 relaxation of the perfect supercell, and band edges in the primitive cell, in our DFT code (168 atoms): 27 s on one H200.", "HSE06 electron–phonon couplings with the band edges in our DFT code (167 atoms): 105 s on one H100.", "DD-r²SCAN in our DFT code: both charges' relaxations, the points of both curves, and the searches for lower electronic states (167 atoms): 218 s on one H100.", "DD-r²SCAN relaxation of the perfect supercell, and band edges in the primitive cell, in our DFT code (168 atoms): 17 s on one H200.", "HISS in our DFT code: both charges' relaxations, the points of both curves, and the searches for lower electronic states (167 atoms): 285 s on one H100.", "HISS relaxation of the perfect supercell, and band edges in the primitive cell, in our DFT code (168 atoms): 37 s on one H200.", "r²SCAN in our DFT code: both charges' relaxations, the points of both curves, and the searches for lower electronic states (167 atoms): 843 s on 32 vCPUs (AMD EPYC 9755).", "r²SCAN relaxation of the perfect supercell, and band edges in the primitive cell, in our DFT code (168 atoms): 12 s on 32 vCPUs (AMD EPYC)."]}